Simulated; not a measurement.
{"formula": "CoCu2Al3", "space_group": "P4/mmm", "property": "optical response and colour of a metal", "method": {"name": "r²SCAN", "program": "dft", "known_error": "In our tests on 21 metals, its reflectance near 633 nm missed the measured one by 4 percentage points in the median, but by 19 to 28 in copper, TiN and AuAl₂, and in an earlier test by 38 in VN."}, "notes": ["The spectrum is that of independent particles, without local fields or spin–orbit coupling. The free electrons' damping isn't calculated, but taken as 0.1 eV. The transitions between bands are smeared by 0.1 eV, and their lifetimes, which would smooth peaks and dips, are left out.", "A reflectance is a flat surface's at normal incidence, and the colour is that of its mirror reflection in daylight. They and ε are means over polarisations. The film is free-standing and has that mean ε, and the sunlight is AM1.5G. The sphere is far smaller than the wavelength, and a value for a range is a mean over photon energy. The dip is the lowest clear local minimum from 390 to 750 nm, and its place is only rough.", "r²SCAN puts the filled d bands of Cu too high, so any transitions from them begin too low, in a true metal by some tenths of an eV. These are the figures of the magnetic order that is given, and can change much with that order. The plasma energy and colour can be far off if the moments are false.", "The lowest plasmon is taken as the first energy at which ε₁ rises through zero with an ε₂ under 2, or under 5 if that zero is sharp. The strongest peak of energy loss can lie far higher. Over 8 eV ε₁ often grazes zero, so the plasmon can be many eV wide, and another zero could have counted. Its energy hasn't been tested against measurement.", "The remaining notes are on the crystal's structure and ground state.", "r²SCAN puts the magnetic metals Cr, Fe and Co too low in energy beside many of their compounds, so one that has been made can seem unstable, most of all where that element is among its competing phases.", "r²SCAN can give a metal moments that are too large, or that the real one lacks, and can choose the wrong order."], "values": {"unscreened_plasma_energy_of_free_electrons_eV": 6.01, "least_unscreened_plasma_energy_over_polarisations_eV": 5.13, "polarisation_of_plasmon_and_onset": "across c", "lowest_plasmon_eV": 17.43, "interband_onset_eV": null, "reflectance_percent": {"450 nm": 59, "550 nm": 57, "633 nm": 59, "650 nm": 59}, "permittivity_at_633_nm": {"ε1": -1.6, "ε2": 27}, "dip_in_reflectance": {"wavelength_nm": 410, "reflectance_percent": 52}, "interband_ε2": {"0.5 eV": 28, "0.75 eV": 16, "1 eV": 14, "1.25 eV": 17, "1.5 eV": 25, "2 eV": 25, "3 eV": 15, "5 eV": 8.9}, "plasmonic_quality_−ε1/ε2_at_633_nm": 0.06, "colour_CIELAB": {"L*": 81, "a*": 2, "b*": 0, "C*": 2}, "sunlight_absorbed_by_an_opaque_piece_percent": 39, "daylight_through_a_10_nm_film_percent": 19, "width_of_hyperbolic_range_eV": 0.0, "absorption_of_a_small_sphere_in_water_um2_per_um3": {"400 to 700 nm": 13, "700 to 1350 nm": 5.5}, "mean_interband_ε2_from_800_to_2500_nm": 19}, "structure": {"cell": {"a": 2.915, "c": 8.758}, "sites": [["Co", "1a", 0, 0, 0], ["Cu", "2g", 0, 0, 0.3277], ["Al", "1d", 0.5, 0.5, 0.5], ["Al", "2h", 0.5, 0.5, 0.1538]], "relaxed_in": "r²SCAN", "starting_structure": "a calculated one from the Alexandria database"}, "ground_state": {"method": "r²SCAN", "program": "dft", "energy_above_hull_meV_per_atom": 3, "magnetic_order": "ferromagnetic"}, "notes_on_the_results": {"notes": ["The free electrons' plasma energy is 6.01 eV (6.4 across c and 5.1 along c). The plasmon is given for light polarised across c, where the crystal conducts best. That polarisation's ε₁ first rises through zero at 1.29 eV, but with an ε₂ of 21 that is too damped to count as a plasmon. The lowest zero that is sharp, or has little loss, is the plasmon at 17.43 eV.", "Up to 8 eV, the mean ε₂ of the transitions between bands has a local peak of 29 at 1.7 eV. For light polarised across c, the ε₂ of the transitions between bands is already over 1 at 0.3 eV, the lowest energy that is looked at, so no onset is given. A clear window, in which it stays under 1 just above the plasmon, is looked for only where the plasmon lies under 5 eV.", "At 633 nm, by axis, ε is −3.0 + 25i across c and 1.3 + 30i along c.", "The absorption of a small sphere of it in water has no strong, clear peak between 0.5 and 5 eV, but rises to 60 μm² per μm³ by 5 eV. The sphere's plasmon needs ε₁ near −3.5 and a small ε₂.", "From 1.70 eV to 2.58 eV, ε₁ is negative for one polarisation and positive for another, and that is the widest of several such stretches. But to count as hyperbolic it has to be larger in size than ε₂ in both, and no such range is 0.05 eV wide. Within that stretch it comes nearest at 2.32 eV, where ε is −3.8 + 19i across c and 2.9 + 24i along c."]}, "run_times": {"this_property": ["r²SCAN single point with independent-particle optics (6 atoms, 1,152 k-points, 64 bands, k·p interpolation between the k-points, spin-polarised): 92 s on 4 vCPUs (AMD EPYC)."]}}